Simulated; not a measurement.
{"material": "amorphous As₂₇Si₆Te₄₉S₁₈", "family": "infrared chalcogenide glasses", "design": {"base": "Te", "second": "As", "second_percent": 27, "third": "Si", "third_percent": 6, "fourth": "S", "fourth_percent": 18}, "nominal_atomic_percent": {"As": 27.0, "S": 18.0, "Si": 6.0, "Te": 49.0}, "method": "One cell of this glass, which learned potentials quenched from the melt and DFT then relaxed. One cell's values scatter about the glass's. The melts were cooled under a load, which was chosen to bring six trial glasses near their measured densities. So fast a quench leaves more disorder than a real glass has, and the composition may really crystallise or unmix. VASP then calculated the cells in r²SCAN+rVV10 at one k-point, without spin. A cell counts as relaxed if no force is over 0.15 eV/Å. A learned potential proposes how the ions follow a strain or a field, and directions in which it slides are pinned. That can leave one cell's modulus a fifth too high. The moduli are Voigt's averages, an upper bound. Neighbours are counted within 0.4 Å of the sum of their covalent radii but not across four-membered rings, and their means are over the atoms. The mean bond length averages each kind of bond's median. The formation energy is from the elements' crystals and molecules, whose runs had their own cutoff and k-meshes, with no correction. The electrons' responses are plain r²SCAN's. The spectrum is of independent electrons on a finer mesh, with the empty bands raised by HSE06's shift. Tauc's line is fitted where α is 100,000 to 400,000 per cm. The index is at 1550 nm, from that spectrum alone. The index leaves out the defects' absorption, below the Tauc gap or under 0.25 eV in r²SCAN. A nearly gapless cell's index can be a fifth from the others'.", "check_against_measurements": {"summary": "Against measurements on chalcogenide films and glasses, this method's mean error, and its root-mean-square error in a change, were: density 3% low and 4% (32 cases, and 1 with no value); Young's modulus 14% low and 20% (32 cases); index 7% high and 11% (18 cases); dielectric constant κ 4% high and 24% (8 cases, and 2 with no value); Tauc gap 22% low and 29% (27 cases). Over amorphous materials of all sorts, they were 1% high and 2% for 50 bond lengths, and 1% high and 13% for 53 coordination numbers. Between like materials the Tauc gap did no better than predicting no change. There were too few cases to judge dielectric constant κ. No formation energy or thermal conductivity was compared.", "properties": {"density": {"bar": "met", "least_change_taken_as_resolved": "10%"}, "Young's modulus": {"bar": "missed, with an error in a change of 20%, against a bar of 13% and 44% for predicting no change", "least_change_taken_as_resolved": "22%"}, "refractive index": {"bar": "missed, with an error in a change of 11%, against a bar of 3.5% and 22% for predicting no change", "least_change_taken_as_resolved": "13%"}, "mean bond length": {"bar": "missed, with an error in a change of 2.7% among films, against a bar of 2% and 22% for predicting no change", "least_change_taken_as_resolved": "4%"}, "mean coordination number": {"bar": "missed, with an error in a change of 13% (15% among films), against a bar of 10% and 69% for predicting no change", "least_change_taken_as_resolved": "17%"}}, "failed": {"Tauc gap, between like materials": "an error in a change of 29%, against a bar of 9% and 24% for predicting no change"}}, "atoms_in_the_cell": {"As": 26, "S": 18, "Si": 6, "Te": 48}, "density_g_per_cm3": 4.711, "youngs_modulus_gpa": 17.56, "mean_coordination": 2.449, "mean_bond_length_angstrom": 2.544, "formation_energy_ev_per_atom": -0.031, "refractive_index": 3.712, "tauc_gap_ev": 0.846, "bulk_modulus_gpa": 14.441, "shear_modulus_gpa": 6.768, "hse06_gap_between_levels_at_gamma_ev": 0.877, "failures": ["It gave no response to a field. Its Born charges missed their sum rule by over 0.1 e an atom, as a stalled run's can, and it is left out."], "structure_from_the_learned_potential": {"cubic_cell_side_angstrom": 14.543, "positions_angstrom": {"As": [[9.87, 8.802, 11.251], [8.942, 5.462, 11.844], [11.658, 11.791, 6.334], [0.931, 11.635, 6.985], [6.148, 11.167, 11.5], [3.429, 14.477, 6.21], [4.434, 12.414, 12.899], [13.272, 5.992, 8.339], [13.923, 0.194, 6.422], [7.836, 12.723, 12.536], [9.413, 11.014, 8.219], [2.225, 0.936, 11.779], [12.459, 14.148, 1.636], [12.148, 7.709, 10.806], [13.211, 0.909, 12.277], [4.13, 8.043, 4.716], [5.959, 1.141, 10.582], [9.091, 4.385, 0.855], [5.552, 6.888, 10.529], [13.092, 7.868, 3.217], [13.485, 4.236, 2.476], [11.888, 6.089, 1.993], [7.965, 6.109, 14.038], [5.031, 2.769, 3.003], [6.855, 4.773, 10.667], [10.764, 5.202, 4.028]], "S": [[2.544, 9.668, 12.169], [6.08, 13.874, 13.485], [1.098, 13.666, 7.841], [0.683, 11.371, 10.153], [7.877, 11.248, 0.858], [1.098, 8.026, 9.249], [12.012, 12.746, 14.282], [3.817, 9.77, 8.935], [4.286, 10.993, 0.271], [11.397, 6.0, 9.529], [2.252, 8.131, 6.059], [6.368, 8.509, 1.623], [13.576, 9.986, 12.953], [0.985, 12.545, 13.532], [14.287, 10.961, 1.732], [6.53, 9.359, 12.777], [0.312, 0.355, 10.748], [9.456, 9.238, 3.362]], "Si": [[2.905, 7.997, 8.074], [8.395, 9.265, 1.589], [0.798, 10.91, 12.225], [6.175, 10.102, 0.213], [13.758, 11.603, 14.367], [2.038, 9.731, 10.097]], "Te": [[3.929, 14.035, 10.137], [5.837, 1.756, 8.014], [5.72, 14.43, 4.742], [11.817, 10.049, 2.368], [9.808, 7.952, 14.5], [1.695, 0.536, 4.392], [8.616, 8.588, 8.918], [7.281, 2.544, 0.306], [12.681, 8.075, 6.807], [8.933, 0.31, 0.731], [0.31, 0.633, 1.26], [1.336, 5.401, 2.206], [7.413, 10.769, 5.596], [8.004, 5.237, 8.35], [0.129, 2.606, 13.719], [4.757, 13.577, 2.37], [11.762, 13.791, 7.949], [12.422, 3.98, 6.783], [10.623, 11.296, 10.599], [11.336, 1.649, 0.467], [4.085, 6.586, 12.737], [14.441, 4.982, 4.782], [12.309, 1.478, 4.314], [12.571, 6.192, 12.942], [9.979, 12.642, 4.346], [9.521, 2.862, 12.098], [3.11, 3.123, 4.85], [4.984, 5.491, 4.979], [3.793, 1.505, 1.081], [9.739, 0.743, 4.877], [3.501, 11.004, 3.493], [3.518, 11.761, 6.08], [6.16, 8.414, 6.378], [0.845, 6.485, 12.937], [14.374, 2.428, 7.999], [2.834, 3.147, 10.422], [8.258, 5.284, 3.187], [11.832, 2.42, 10.555], [4.165, 5.883, 8.491], [4.944, 5.196, 1.958], [13.977, 12.124, 4.893], [7.219, 12.458, 7.883], [0.434, 4.4, 11.102], [8.438, 2.601, 7.753], [10.311, 7.091, 5.892], [4.537, 4.035, 13.712], [0.666, 8.077, 1.657], [8.152, 14.191, 10.385]]}}, "structure_relaxed_by_dft": {"cubic_cell_side_angstrom": 14.594, "positions_angstrom": {"As": [[9.654, 8.518, 11.356], [8.97, 5.55, 11.917], [11.721, 11.674, 5.943], [1.024, 11.692, 6.84], [6.161, 11.197, 11.625], [2.944, 0.037, 6.467], [4.475, 12.5, 12.996], [13.235, 6.013, 8.286], [13.756, 0.231, 6.307], [7.883, 12.765, 12.63], [9.486, 10.938, 8.455], [2.18, 0.942, 11.825], [12.476, 14.214, 1.614], [12.045, 7.677, 10.881], [13.231, 0.867, 12.217], [4.134, 7.867, 4.701], [5.962, 1.122, 10.635], [9.306, 4.512, 0.93], [5.53, 6.883, 10.695], [13.493, 8.103, 3.456], [13.376, 4.419, 2.574], [11.979, 6.471, 2.365], [8.091, 6.208, 14.162], [5.137, 2.821, 3.062], [6.886, 4.766, 10.815], [10.773, 5.464, 4.317]], "S": [[2.58, 9.734, 12.166], [6.098, 13.964, 13.583], [1.2, 13.722, 7.808], [0.721, 11.381, 10.101], [7.918, 11.327, 0.889], [1.139, 8.01, 9.313], [12.084, 12.713, 14.408], [3.832, 9.778, 8.873], [4.338, 11.085, 0.36], [11.382, 5.979, 9.541], [2.273, 7.979, 6.1], [6.535, 8.549, 1.712], [13.657, 10.045, 12.939], [0.975, 12.64, 13.463], [14.546, 10.992, 1.642], [6.463, 9.369, 12.923], [0.339, 0.364, 10.663], [9.684, 9.38, 3.318]], "Si": [[2.919, 7.964, 8.121], [8.54, 9.372, 1.604], [0.823, 10.97, 12.188], [6.224, 10.14, 0.308], [13.886, 11.631, 14.368], [2.084, 9.748, 10.089]], "Te": [[3.916, 14.077, 10.232], [5.853, 1.771, 8.066], [5.894, 0.107, 5.042], [12.122, 10.113, 2.325], [9.939, 8.095, 14.5], [1.616, 0.71, 4.379], [8.458, 8.544, 8.931], [7.413, 2.748, 0.433], [12.506, 8.069, 6.771], [8.926, 0.371, 0.496], [0.274, 0.665, 1.165], [1.281, 5.327, 2.17], [7.504, 10.806, 5.554], [8.028, 5.198, 8.471], [0.058, 2.62, 13.64], [5.462, 13.622, 2.592], [11.821, 13.513, 7.747], [12.425, 3.961, 6.717], [10.206, 11.15, 11.026], [11.404, 1.609, 0.276], [4.028, 6.446, 12.867], [14.557, 4.919, 4.833], [12.253, 1.497, 4.369], [12.573, 6.154, 13.0], [10.015, 12.7, 4.051], [9.554, 2.971, 12.229], [3.27, 3.308, 4.895], [5.189, 5.477, 5.073], [3.939, 1.156, 1.384], [9.679, 0.66, 4.933], [3.505, 11.645, 3.24], [3.633, 12.013, 5.971], [6.187, 8.436, 6.267], [0.744, 6.523, 12.95], [14.161, 2.229, 8.128], [2.81, 3.19, 10.5], [8.372, 5.338, 3.24], [11.77, 2.373, 10.537], [4.267, 5.912, 8.601], [4.961, 4.963, 1.477], [14.102, 12.187, 4.734], [7.342, 12.395, 7.862], [0.376, 4.465, 11.051], [8.487, 2.55, 7.836], [9.995, 7.27, 6.086], [4.11, 3.768, 13.624], [0.768, 8.006, 1.524], [8.151, 14.23, 10.458]]}}, "run_times": ["melt and quench on a learned NEP in LAMMPS, and an anneal on PET-MAD-S 1.6, 6 runs (98 to 102 atoms): 808 to 1,029 s each on 4 vCPUs (AMD EPYC, Intel Xeon).", "r²SCAN+rVV10 relaxation in VASP, 6 runs (98 to 102 atoms): 920 to 2,287 s each on 16 vCPUs (AMD EPYC, Intel Xeon).", "r²SCAN response to a field in VASP (98 atoms): 4,216 s on 16 vCPUs (Intel Xeon).", "r²SCAN+rVV10 elastic constants in VASP, 6 runs (98 to 102 atoms): 1,023 to 2,047 s each on 16 vCPUs (AMD EPYC, Intel Xeon).", "HSE06 levels in VASP, 4 runs (98 to 102 atoms): 151 to 260 s each on 16 vCPUs (AMD EPYC, Intel Xeon).", "r²SCAN optical spectrum in VASP, 4 runs (98 to 102 atoms): 485 to 958 s each on 16 vCPUs (AMD EPYC, Intel Xeon).", "r²SCAN response to a field in VASP, with no result, 3 runs: 151 to 187 s each on 16 vCPUs (AMD EPYC)."]}